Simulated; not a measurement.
{"formula": "Cs4Mg3H10", "space_group": "Cmce", "property": "phonon spectrum", "method": {"name": "harmonic phonons by finite displacements in r²SCAN", "program": "The DFT code for the forces and phonopy 4.13 for the interpolation, with our own scripts for the force constants and sums", "known_error": "In our tests of r²SCAN on insulators without moments, the highest optical frequency at Γ, without any longitudinal shift, was typically 1.3% from the measured one (91 crystals) and the entropy at 298 K 1.2% (62), with nine in ten within about 6 and 4%, but one soft polar mode was 30% too low."}, "notes": ["The force constants are from frozen waves at 6 distinct wavevectors, on a superlattice that is at least 12 Å across.", "The LO–TO splitting is from Born charges and ε∞ found by perturbation theory with r²SCAN.", "The sums over the modes are given whether or not the crystal survives to each temperature, and leave out anharmonicity and thermal expansion.", "An instability between the calculated wavevectors could be missed, as could a weak one to a uniform strain.", "The Debye temperature is that of a Debye spectrum with the same mean frequency, and can lie far from the usual one, which rests on the sound waves.", "The dispersion's lines are in the reciprocal axes of the conventional cell, and run from Γ up to the wave that doubles the primitive cell. A point with * is interpolated, which is least sure for the lowest branches, and can make a real mode imaginary. At ζ = 0 the longitudinal modes have their shift for that direction. Only the lowest and the highest modes are listed, and … stands for the rest.", "Wavevectors q are in the reciprocal axes of the conventional cell. After ≡ comes the shortest equivalent one.", "The remaining notes are on the crystal's structure and ground state.", "The measured crystal that matches it was made under high pressure, and may be only metastable at normal pressure.", "The gap in r²SCAN is typically 20 to 30% too narrow, by our tests."], "structure": {"cell": {"a": 6.236, "b": 14.729, "c": 13.708}, "sites": [["Cs", "8f", 0, 0.0464, 0.3609], ["Cs", "8f", 0, 0.2459, 0.1056], ["Mg", "4a", 0, 0, 0], ["Mg", "8f", 0, 0.1168, 0.8441], ["H", "8e", 0.25, 0.3918, 0.25], ["H", "8f", 0, 0.0235, 0.1416], ["H", "8f", 0, 0.2448, 0.8535], ["H", "16g", 0.2056, 0.0945, 0.9603]], "relaxed_in": "r²SCAN", "starting_structure": "a calculated one from the Materials Project"}, "values": {"has_imaginary_modes": false, "highest_frequency_cm-1": 1267, "optical_frequencies_at_gamma_cm-1": [34, 39, 45, 45, 47, 49, 49, 52, 54, 59, 59, 63, 64, 65, 65, 65, 68, 69, 71, 74, 74, 118, 139, 154, 155, 171, 178, 180, 186, 190, 190, 193, 203, 217, 219, 251, 262, 377, 384, 442, 451, 455, 458, 460, 496, 496, 508, 522, 543, 547, 568, 583, 594, 598, 598, 621, 646, 646, 699, 704, 706, 719, 722, 736, 743, 744, 778, 780, 783, 818, 837, 838, 845, 858, 877, 879, 956, 964, 966, 976, 979, 994, 1000, 1007, 1020, 1030, 1043, 1058, 1061, 1081, 1087, 1148, 1151, 1176, 1180, 1221, 1221, 1262, 1265], "frequencies_at_zone_boundary_cm-1": {"q = (0, 0, 1/2)": [23, 23, 24, 24, 39, 39, 47, 47, 49, 49, 55, 55, 56, 56, 61, 61, 64, 64, 69, 69, 72, 72, 72, 72, 131, 131, 154, 154, 173, 173, 184, 184, 191, 191, 200, 200, 218, 218, 256, 256, 381, 381, 451, 451, 456, 456, 496, 496, 505, 505, 531, 531, 557, 557, 590, 590, 598, 598, 633, 633, 704, 704, 711, 711, 719, 719, 738, 738, 775, 775, 801, 801, 824, 824, 842, 842, 871, 871, 964, 964, 966, 966, 976, 976, 1004, 1004, 1005, 1005, 1050, 1050, 1060, 1060, 1087, 1087, 1153, 1153, 1179, 1179, 1221, 1221, 1265, 1265], "q = (1, 0, 0) ≡ (0, 1, 0)": [36, 36, 38, 42, 43, 44, 47, 52, 54, 55, 56, 57, 57, 59, 60, 60, 63, 63, 64, 68, 69, 71, 71, 72, 119, 140, 153, 154, 172, 180, 183, 185, 189, 190, 193, 204, 218, 219, 251, 263, 376, 380, 448, 453, 455, 460, 470, 479, 484, 489, 515, 539, 543, 565, 582, 593, 604, 605, 620, 648, 658, 702, 702, 703, 710, 737, 742, 746, 764, 781, 805, 811, 818, 828, 836, 845, 866, 886, 887, 960, 964, 965, 969, 996, 1002, 1004, 1009, 1026, 1031, 1059, 1059, 1060, 1087, 1097, 1148, 1152, 1200, 1205, 1221, 1229, 1262, 1267], "q = (1, 0, 1/2) ≡ (0, 1, 1/2)": [38, 38, 40, 40, 46, 46, 47, 47, 51, 51, 57, 57, 57, 57, 61, 61, 62, 62, 68, 68, 70, 70, 71, 71, 127, 127, 154, 154, 174, 174, 184, 184, 191, 191, 200, 200, 218, 218, 257, 257, 379, 379, 451, 451, 456, 456, 475, 475, 487, 487, 526, 526, 554, 554, 590, 590, 600, 600, 634, 634, 687, 687, 704, 704, 720, 720, 737, 737, 790, 790, 800, 800, 824, 824, 842, 842, 865, 865, 922, 922, 964, 964, 998, 998, 999, 999, 1006, 1006, 1052, 1052, 1060, 1060, 1092, 1092, 1150, 1150, 1202, 1202, 1224, 1224, 1265, 1265], "q = (1/2, 1/2, 0)": [42, 42, 42, 42, 51, 51, 54, 54, 56, 56, 57, 57, 59, 59, 60, 60, 65, 65, 67, 67, 70, 70, 76, 76, 132, 132, 171, 171, 178, 178, 187, 187, 193, 193, 198, 198, 199, 199, 251, 251, 377, 377, 437, 437, 456, 456, 485, 485, 543, 543, 557, 557, 568, 568, 610, 610, 616, 616, 644, 644, 648, 648, 717, 717, 732, 732, 754, 754, 801, 801, 809, 809, 846, 846, 853, 853, 868, 868, 894, 894, 957, 957, 987, 987, 1002, 1002, 1022, 1022, 1037, 1037, 1083, 1083, 1087, 1087, 1144, 1144, 1216, 1216, 1230, 1230, 1235, 1235], "q = (1/2, 1/2, 1/2)": [42, 42, 42, 42, 51, 51, 53, 53, 57, 57, 57, 57, 59, 59, 60, 60, 64, 64, 68, 68, 68, 68, 76, 76, 132, 132, 171, 171, 182, 182, 183, 183, 194, 194, 196, 196, 200, 200, 250, 250, 377, 377, 446, 446, 446, 446, 491, 491, 532, 532, 554, 554, 589, 589, 590, 590, 626, 626, 637, 637, 655, 655, 710, 710, 742, 742, 744, 744, 800, 800, 819, 819, 838, 838, 859, 859, 879, 879, 880, 880, 958, 958, 986, 986, 1002, 1002, 1021, 1021, 1038, 1038, 1083, 1083, 1087, 1087, 1145, 1145, 1215, 1215, 1230, 1230, 1234, 1234]}, "dispersion_cm-1": {"(ζ, 0, 0)": {"ζ = 0": [0, 0, 0, 34, 39, 45, 45, 47, 49, 49, 52, 54, 59, 59, 63, 64, 65, "…", 1176, 1180, 1221, 1221, 1262, 1265], "ζ = 1/2*": [40, 42, 43, 43, 48, 53, 55, 55, 56, 56, 56, 57, 57, 60, 60, 61, "…", 1218, 1226, 1232, 1234, 1236], "ζ = 1": [36, 36, 38, 42, 43, 44, 47, 52, 54, 55, 56, 57, 57, 59, 60, "…", 1205, 1221, 1229, 1263, 1267]}, "(0, ζ, 0)": {"ζ = 0": [0, 0, 0, 34, 39, 45, 45, 47, 49, 49, 52, 54, 59, 59, 63, 64, 65, "…", 1176, 1218, 1221, 1221, 1262, 1265], "ζ = 1/2*": [21, 23, 36, 39, 43, 44, 45, 47, 50, 52, 53, 56, 58, 61, 62, "…", 1211, 1221, 1226, 1262, 1266], "ζ = 1": [36, 36, 38, 42, 43, 44, 47, 52, 54, 55, 56, 57, 57, 59, 60, "…", 1205, 1221, 1229, 1263, 1267]}, "(0, 0, ζ)": {"ζ = 0": [0, 0, 0, 34, 39, 45, 45, 47, 49, 49, 54, 54, 59, 59, 63, 64, 65, "…", 1158, 1176, 1180, 1221, 1221, 1264, 1264], "ζ = 1/4*": [13, 13, 21, 32, 34, 45, 46, 46, 49, 52, 53, 55, 58, 58, 60, 63, "…", 1157, 1177, 1180, 1221, 1221, 1264, 1264], "ζ = 1/2": [23, 23, 24, 24, 39, 39, 47, 47, 49, 49, 55, 55, 56, 56, 61, 61, 64, 64, 69, 69, 72, 72, 72, 72, 131, 131, 154, 154, 173, 173, 184, 184, "…", 1087, 1087, 1153, 1153, 1179, 1179, 1221, 1221, 1264, 1264]}}, "density_of_states": {"bin_width_cm-1": 100, "percent_of_modes": [24, 11, 4, 2, 6, 7, 6, 8, 8, 6, 9, 3, 5]}, "mean_frequency_cm-1": 536, "mean_frequency_by_element_cm-1": {"Cs": 59, "Mg": 237, "H": 816}, "debye_temperature_of_the_mean_frequency_K": 1028, "widest_gap_cm-1": 113, "branch_groups": [{"branches": 24, "range_cm-1": [0, 77], "kinetic_energy_percent": {"Cs": 98}}, {"branches": 14, "range_cm-1": [118, 219], "kinetic_energy_percent": {"Mg": 90}}, {"branches": 2, "range_cm-1": [250, 263], "kinetic_energy_percent": {"Mg": 94}}, {"branches": 2, "range_cm-1": [376, 384], "kinetic_energy_percent": {"Mg": 96}}, {"branches": 52, "range_cm-1": [435, 1097], "kinetic_energy_percent": {"H": 98}}, {"branches": 2, "range_cm-1": [1143, 1158], "kinetic_energy_percent": {"H": 99}}, {"branches": 6, "range_cm-1": [1176, 1267], "kinetic_energy_percent": {"H": 99}}], "zero_point_energy_meV_per_atom": 99.7, "vibrational_free_energy_meV_per_atom": {"50 K": 99, "100 K": 96, "200 K": 83, "298 K": 65, "600 K": -20, "1000 K": -182}, "vibrational_entropy_J_per_K_mol_atoms": {"50 K": 4.0, "100 K": 8.6, "200 K": 15.2, "298 K": 20.5, "600 K": 33.1, "1000 K": 44.4}, "isochoric_heat_capacity_J_per_K_mol_atoms": {"50 K": 5.3, "100 K": 8.0, "200 K": 11.6, "298 K": 14.9, "600 K": 20.8, "1000 K": 23.2}, "isochoric_specific_heat_at_298_K_J_per_g_K": 0.412, "mean_on_site_force_constant_N_per_m": {"Cs": 33, "Mg": 113, "H": 43}, "rms_displacement_along_one_axis_at_298_K_Å": {"Cs": 0.144, "Mg": 0.117, "H": 0.181}, "rms_displacement_along_one_axis_at_0_K_Å": {"Cs": 0.049, "Mg": 0.061, "H": 0.154}, "rms_displacement_by_axis_at_298_K_Å": {"Cs": {"a": 0.134, "b": 0.142, "c": 0.154}, "Mg": {"a": 0.12, "b": 0.117, "c": 0.112}, "H": {"a": 0.181, "b": 0.178, "c": 0.185}}}, "ground_state": {"method": "r²SCAN", "program": "dft", "energy_above_hull_meV_per_atom": 0, "magnetic_order": "none"}, "notes_on_the_results": {"notes": ["The optical frequencies at Γ are without the shift of the longitudinal modes, which takes none above the highest.", "The zone's boundary is listed only where a wave doubles the cell. The softest mode there has 90% of its kinetic energy on Cs, and moves the atoms mostly along b. Cs moves furthest."]}, "run_times": {"this_property": ["r²SCAN single point (34 atoms, 24 k-points): 52 s on 4 vCPUs (Intel Xeon).", "r²SCAN single point, 136 runs: from 8 s (34 atoms, 24 k-points) to 65 s (68 atoms, 12 k-points) on 16 vCPUs, summing to 35 min.", "r²SCAN DFPT permittivity and Born charges with their ground state (34 atoms, 16 k-points, further k-points of its own for the field's response): 19 s on 16 vCPUs (AMD EPYC).", "phonopy, phonon spectrum and thermal properties from given force constants (34 atoms): 9 s on 4 vCPUs (AMD EPYC).", "phonopy, phonon density of states from given force constants (34 atoms): 4 s on 4 vCPUs (AMD EPYC).", "phonopy, phonon dispersion from given force constants (34 atoms): 2 s on 4 vCPUs (AMD EPYC).", "Together these used 9.6 vCPU-hours."]}}